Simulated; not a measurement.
{"formula": "TlSmMo2O8", "space_group": "P4/nnc", "property": "infrared spectrum", "method": {"name": "r²SCAN, from the harmonic vibrations at Γ and the Born charges", "program": "our DFT code", "known_error": "In our tests of r²SCAN on 200 measured infrared and Raman lines of 41 crystals, half of the frequencies were within 1.6% and nine in ten within 7%, soft ones worst, but no intensity was compared with a measurement; none of those tests used our PAW files with 4f in the core."}, "notes": ["By symmetry, the optical modes are 3A1g + 4B1g + 4B2g + 10Eg, seen in Raman spectra alone; 5A2u + 9Eu, seen in infrared spectra alone; and 4A1u + 5A2g + 3B1u + 3B2u, seen in neither.", "Only a few kinds of bond are examined in naming a mode's motion, so it may also stretch others.", "The lines are at their harmonic, transverse frequencies. Stability away from Γ wasn't calculated. Intensities are areas, averaged over directions and for a mole of the formula as it's written. A relative one has the largest as 100, and is null where symmetry forbids the line. Brackets give the direction of the field that is absorbed. Only the main shares of the kinetic energy are given.", "The values leave out spin–orbit coupling.", "The remaining notes are on the crystal's structure and ground state.", "Sm is calculated as trivalent, with its 4f electrons held in the core, so their moment and levels are left out. Its PAW file is pslibrary's, regenerated with an added f projector that was set by agreement with VASP.", "Sm's empty 4f level may really lie below the conduction band, and narrow the gap.", "The gap in r²SCAN is usually too narrow, unless a real 4f level lies inside it.", "The ground state's values with spin–orbit coupling are our DFT code's without it, plus the changes that VASP finds in r²SCAN, since our DFT code can't add it with our PAW files that hold 4f electrons in the core."], "caution": "Some of these results are doubtful; see the notes after them.", "values": {"infrared_active_lines": 14, "strongest_line_cm-1": 804, "its_intensity_km_per_mol": 3065, "total_intensity_km_per_mol": 9751, "highest_polar_longitudinal_frequency_cm-1": 927, "lines": [{"frequency_cm-1": 34, "symmetry": "Eg", "relative_intensity": null, "raman_active": true, "kinetic_energy": "Tl 99%"}, {"frequency_cm-1": 39, "symmetry": "A2g", "relative_intensity": null, "raman_active": false, "kinetic_energy": "Tl 98%"}, {"frequency_cm-1": 41, "symmetry": "Eu (⊥ c)", "relative_intensity": 3, "raman_active": false, "kinetic_energy": "Tl 69%"}, {"frequency_cm-1": 45, "symmetry": "A2u (∥ c)", "relative_intensity": 0, "raman_active": false, "kinetic_energy": "Tl 70%"}, {"frequency_cm-1": 87, "symmetry": "Eu (⊥ c)", "relative_intensity": 0, "raman_active": false, "kinetic_energy": "O 57%, Mo 42%", "motion": "shifts MoO₄ groups"}, {"frequency_cm-1": 88, "symmetry": "Eg", "relative_intensity": null, "raman_active": true, "kinetic_energy": "Sm 53%, Mo 26%, O 21%"}, {"frequency_cm-1": 127, "symmetry": "Eg", "relative_intensity": null, "raman_active": true, "kinetic_energy": "Mo 70%, O 29%", "motion": "shifts MoO₄ groups"}, {"frequency_cm-1": 133, "symmetry": "B1g", "relative_intensity": null, "raman_active": true, "kinetic_energy": "Mo 63%, O 37%", "motion": "shifts MoO₄ groups"}, {"frequency_cm-1": 139, "symmetry": "B2g", "relative_intensity": null, "raman_active": true, "kinetic_energy": "Mo 62%, O 38%", "motion": "shifts MoO₄ groups"}, {"frequency_cm-1": 143, "symmetry": "A2g", "relative_intensity": null, "raman_active": false, "kinetic_energy": "Sm 84%"}, {"frequency_cm-1": 144, "symmetry": "Eu (⊥ c)", "relative_intensity": 0, "raman_active": false, "kinetic_energy": "O 77%, Mo 22%", "motion": "turns MoO₄ groups"}, {"frequency_cm-1": 146, "symmetry": "A1u", "relative_intensity": null, "raman_active": false, "kinetic_energy": "Mo 68%, O 32%", "motion": "shifts MoO₄ groups"}, {"frequency_cm-1": 147, "symmetry": "A2u (∥ c)", "relative_intensity": 12, "raman_active": false, "kinetic_energy": "Sm 65%, Mo 19%, O 16%"}, {"frequency_cm-1": 149, "symmetry": "Eg", "relative_intensity": null, "raman_active": true, "kinetic_energy": "Mo 45%, Sm 29%, O 25%", "motion": "shifts MoO₄ groups"}, {"frequency_cm-1": 155, "symmetry": "Eu (⊥ c)", "relative_intensity": 16, "raman_active": false, "kinetic_energy": "Sm 63%, O 20%, Mo 18%"}, {"frequency_cm-1": 184, "symmetry": "Eg", "relative_intensity": null, "raman_active": true, "kinetic_energy": "O 93%", "motion": "turns MoO₄ groups"}, {"frequency_cm-1": 188, "symmetry": "Eu (⊥ c)", "relative_intensity": 0, "raman_active": false, "kinetic_energy": "O 90%", "motion": "turns MoO₄ groups"}, {"frequency_cm-1": 193, "symmetry": "B2u", "relative_intensity": null, "raman_active": false, "kinetic_energy": "O 100%", "motion": "turns MoO₄ groups"}, {"frequency_cm-1": 198, "symmetry": "B1u", "relative_intensity": null, "raman_active": false, "kinetic_energy": "O 100%", "motion": "turns MoO₄ groups"}, {"frequency_cm-1": 199, "symmetry": "A2g", "relative_intensity": null, "raman_active": false, "kinetic_energy": "O 88%", "motion": "turns MoO₄ groups"}, {"frequency_cm-1": 205, "symmetry": "Eg", "relative_intensity": null, "raman_active": true, "kinetic_energy": "O 88%", "motion": "turns MoO₄ groups"}, {"frequency_cm-1": 267, "symmetry": "A1g", "relative_intensity": null, "raman_active": true, "kinetic_energy": "O 100%", "motion": "turns MoO₄ groups"}, {"frequency_cm-1": 269, "symmetry": "A2u (∥ c)", "relative_intensity": 2, "raman_active": false, "kinetic_energy": "O 91%", "motion": "bends MoO₄ groups"}, {"frequency_cm-1": 295, "symmetry": "B2u", "relative_intensity": null, "raman_active": false, "kinetic_energy": "O 100%", "motion": "bends MoO₄ groups"}, {"frequency_cm-1": 300, "symmetry": "A1u", "relative_intensity": null, "raman_active": false, "kinetic_energy": "O 97%", "motion": "bends MoO₄ groups"}, {"frequency_cm-1": 302, "symmetry": "B2g", "relative_intensity": null, "raman_active": true, "kinetic_energy": "O 89%", "motion": "bends MoO₄ groups"}, {"frequency_cm-1": 313, "symmetry": "B1g", "relative_intensity": null, "raman_active": true, "kinetic_energy": "O 88%", "motion": "bends MoO₄ groups"}, {"frequency_cm-1": 323, "symmetry": "Eu (⊥ c)", "relative_intensity": 18, "raman_active": false, "kinetic_energy": "O 82%, Mo 16%", "motion": "bends MoO₄ groups"}, {"frequency_cm-1": 330, "symmetry": "Eu (⊥ c)", "relative_intensity": 5, "raman_active": false, "kinetic_energy": "O 83%, Mo 16%", "motion": "bends MoO₄ groups"}, {"frequency_cm-1": 340, "symmetry": "B1u", "relative_intensity": null, "raman_active": false, "kinetic_energy": "O 100%", "motion": "bends MoO₄ groups"}, {"frequency_cm-1": 341, "symmetry": "Eg", "relative_intensity": null, "raman_active": true, "kinetic_energy": "O 95%", "motion": "bends MoO₄ groups"}, {"frequency_cm-1": 349, "symmetry": "A2u (∥ c)", "relative_intensity": 0, "raman_active": false, "kinetic_energy": "O 89%", "motion": "bends MoO₄ groups"}, {"frequency_cm-1": 352, "symmetry": "Eg", "relative_intensity": null, "raman_active": true, "kinetic_energy": "O 94%", "motion": "bends MoO₄ groups"}, {"frequency_cm-1": 363, "symmetry": "A2g", "relative_intensity": null, "raman_active": false, "kinetic_energy": "O 97%", "motion": "bends MoO₄ groups"}, {"frequency_cm-1": 379, "symmetry": "B2g", "relative_intensity": null, "raman_active": true, "kinetic_energy": "O 93%", "motion": "bends MoO₄ groups"}, {"frequency_cm-1": 382, "symmetry": "A1g", "relative_intensity": null, "raman_active": true, "kinetic_energy": "O 100%", "motion": "bends MoO₄ groups"}, {"frequency_cm-1": 398, "symmetry": "A1u", "relative_intensity": null, "raman_active": false, "kinetic_energy": "O 90%", "motion": "bends MoO₄ groups"}, {"frequency_cm-1": 404, "symmetry": "B1g", "relative_intensity": null, "raman_active": true, "kinetic_energy": "O 97%", "motion": "bends MoO₄ groups"}, {"frequency_cm-1": 792, "symmetry": "Eu (⊥ c)", "relative_intensity": 94, "raman_active": false, "kinetic_energy": "O 80%, Mo 20%", "motion": "stretches Mo–O antisymmetrically"}, {"frequency_cm-1": 794, "symmetry": "B2g", "relative_intensity": null, "raman_active": true, "kinetic_energy": "O 80%, Mo 20%", "motion": "stretches Mo–O antisymmetrically"}, {"frequency_cm-1": 796, "symmetry": "B1g", "relative_intensity": null, "raman_active": true, "kinetic_energy": "O 78%, Mo 22%", "motion": "stretches Mo–O antisymmetrically"}, {"frequency_cm-1": 804, "symmetry": "A2u (∥ c)", "relative_intensity": 100, "raman_active": false, "kinetic_energy": "O 77%, Mo 23%", "motion": "stretches Mo–O antisymmetrically"}, {"frequency_cm-1": 809, "symmetry": "Eu (⊥ c)", "relative_intensity": 65, "raman_active": false, "kinetic_energy": "O 81%, Mo 19%", "motion": "stretches Mo–O antisymmetrically"}, {"frequency_cm-1": 814, "symmetry": "Eg", "relative_intensity": null, "raman_active": true, "kinetic_energy": "O 78%, Mo 22%", "motion": "stretches Mo–O antisymmetrically"}, {"frequency_cm-1": 834, "symmetry": "Eg", "relative_intensity": null, "raman_active": true, "kinetic_energy": "O 78%, Mo 22%", "motion": "stretches Mo–O antisymmetrically"}, {"frequency_cm-1": 916, "symmetry": "A2g", "relative_intensity": null, "raman_active": false, "kinetic_energy": "O 100%", "motion": "stretches Mo–O symmetrically"}, {"frequency_cm-1": 917, "symmetry": "B1u", "relative_intensity": null, "raman_active": false, "kinetic_energy": "O 100%", "motion": "stretches Mo–O symmetrically"}, {"frequency_cm-1": 920, "symmetry": "B2u", "relative_intensity": null, "raman_active": false, "kinetic_energy": "O 100%", "motion": "stretches Mo–O symmetrically"}, {"frequency_cm-1": 926, "symmetry": "A1g", "relative_intensity": null, "raman_active": true, "kinetic_energy": "O 100%", "motion": "stretches Mo–O symmetrically"}, {"frequency_cm-1": 942, "symmetry": "A1u", "relative_intensity": null, "raman_active": false, "kinetic_energy": "O 81%, Mo 19%", "motion": "stretches Mo–O antisymmetrically"}]}, "structure": {"origin_choice": 2, "cell": {"a": 6.256, "c": 9.491}, "sites": [["Tl", "2a", 0.25, 0.25, 0.25], ["Sm", "2b", 0.25, 0.25, 0.75], ["Mo", "4d", 0.25, 0.75, 0], ["O", "16k", 0.0541, 0.636, 0.1116]], "relaxed_in": "r²SCAN", "starting_structure": "a calculated one from the Materials Project"}, "ground_state": {"method": "r²SCAN", "program": "our DFT code", "energy_above_hull_meV_per_atom": 0, "magnetic_order_without_4f_moments": "none"}, "notes_on_the_results": {"notes": ["The second strongest line, at 792 cm⁻¹, is 94% as strong as the strongest, so a small error could make them change places.", "The Born charges, as means over directions and each element's atoms, are 1.84 for Tl, 4.98 for Sm, 4.44 for Mo and −1.96 for O. A line's dipole needn't follow from the mean Born charges, since their principal values run from −3.74 to −0.82 for O."]}, "run_times": {"this_property": ["Our DFT code, r²SCAN DFPT Γ-point phonons, permittivity and Born charges with their ground state (24 atoms, 36 k-points): 4.0 min on 16 vCPUs (AMD EPYC)."]}}